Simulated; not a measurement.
{"formula": "Sb16Te3", "space_group": "R-3m", "property": "surface energy and work function", "of": {"face": "(1 0 -1 4)", "terminations": ["Sb, with Sb at 0.21 Å, Sb at 0.42 Å, Te at 0.60 Å and Sb at 1.03 Å beneath it as cut", "Te, with Sb at 1.01 Å beneath it as cut"]}, "method": {"name": "r²SCAN+rVV10 on a slab", "program": "dft", "known_error": "In our r²SCAN tests, work functions were 0.2 eV too low on average and up to 0.7 (37 faces of 16 crystals), and five elements' mean surface energies within 21% of measurement; compounds' are untested."}, "notes": ["The surface stress is rough: in our test on one face of a metal, it went from 0.8 to 1.9 N/m with the mesh and the thickness.", "Layers, chains or molecules can stay where the learned potential left them, with forces under the limit, so the outer atoms' moves are unsure.", "The cut isn't flat, but goes round some atoms.", "The slab's two sides differ, so its energy and stress are their means, and any pair of numbers is in the order of the terminations.", "The slab is bare and stoichiometric. A learned potential (PET-OMat) chose its cut and starting positions, from which r²SCAN+rVV10 relaxed it, with its middle held. A reconstruction may have been missed, and no other thickness was tried.", "The values leave out spin–orbit coupling."], "caution": "The crystal's structure or ground state is in some doubt; see the notes after the results.", "values": {"mean_surface_energy_J_per_m2": 0.49, "work_function_eV": [4.36, 4.35], "mean_tensile_surface_stress_averaged_over_directions_N_per_m": 0.9, "outer_atoms_move_out_from_slab_middle_A": [{"Sb": -0.16}, {"Te": -0.07}]}, "structure": {"cell": {"a": 4.321, "c": 109.71}, "sites": [["Sb", "6c", 0, 0, 0.056], ["Sb", "6c", 0, 0, 0.1045], ["Sb", "6c", 0, 0, 0.1598], ["Sb", "6c", 0, 0, 0.2081], ["Sb", "6c", 0, 0, 0.2635], ["Sb", "6c", 0, 0, 0.3156], ["Sb", "6c", 0, 0, 0.4241], ["Sb", "6c", 0, 0, 0.4724], ["Te", "3a", 0, 0, 0], ["Te", "6c", 0, 0, 0.3665]], "relaxed_in": "r²SCAN+rVV10", "starting_structure": "a calculated one from the Materials Project", "slab": {"atoms": 57, "thickness_A": 11.1, "surface_cell": {"a": 4.32, "b": 36.91, "gamma": 90.0}}}, "ground_state": {"method": "r²SCAN+rVV10", "program": "dft", "energy_above_hull_meV_per_atom": 2, "magnetic_order": "none"}, "notes_on_the_results": {"notes": ["The cut breaks 4.4 Sb–Sb (2.92 Å) and 2.5 Sb–Te (3.01 to 3.16 Å) bonds per nm², besides 5.6 Sb–Sb (3.37 to 3.39 Å) and 2.5 Sb–Te (3.53 Å) contacts, for the two new faces together.", "Another cut of this face gives 0.48 J/m², as the mean of its two sides.", "The remaining notes are on the crystal's structure and ground state.", "The ground state's bands, in r²SCAN+rVV10, touch or overlap only slightly, and that functional can close a real gap."]}, "run_times": {"this_property": ["The learned potential PET-OMat, first guess at the structure, which DFT may not use (19 atoms): 9 s on 4 vCPUs (Intel Xeon).", "The learned potential PET-OMat, screening and relaxations of candidate slabs, 4 runs: from 79 s (at most 112 atoms, 1 face) to 4.0 min (at most 131 atoms, 1 face) on 16 vCPUs, summing to 11 min.", "r²SCAN+rVV10 relaxation in a fixed cell, 4 runs (cell with vacuum): from 95 s (19 atoms, 81 k-points, 5 steps) to 5.2 min (76 atoms, 9 k-points, 8 steps) on 16 vCPUs (Intel Xeon), summing to 14 min.", "r²SCAN+rVV10 single point, 2 runs (19 atoms): 44 s (169 k-points, cell with vacuum) and 3.0 min (338 k-points) on 4 vCPUs.", "r²SCAN+rVV10 single point, 5 runs: from 84 s (19 atoms, 468 k-points) to 4.9 min (19 atoms, 546 k-points) on 16 vCPUs (Intel Xeon), summing to 19 min.", "Together these used 12 vCPU-hours.", "These runs were for 4 cuts of its faces together."]}}